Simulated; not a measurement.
{"formula": "Cs3K3SrI8", "space_group": "R-3m", "property": "Bader charges", "method": {"name": "r²SCAN+rVV10, with Bader's analysis of the density", "program": "our DFT code", "known_error": "In our tests on over 100 crystals, our DFT code's and VASP's mean charges of an element differed by 0.01 e in the median, and by about 0.3 e at most, in perchlorates, where our DFT code's match a calculation with all the electrons."}, "notes": ["A Bader charge is not an oxidation state: in a salt it's usually smaller, and in an alloy it also counts how the atoms share the space.", "Our own script averages the atoms' charges, and gives any maximum of the density on a bond between two like atoms of a non-metal or metalloid to those atoms.", "The values leave out spin–orbit coupling.", "The remaining notes are on the crystal's structure and ground state.", "The gap of a halide in r²SCAN+rVV10 is typically 25 to 35% too narrow, by our tests.", "With spin–orbit coupling a gap in r²SCAN+rVV10 is usually too narrow, so it needn't be nearer the real one than the gap without."], "structure": {"cell": {"a": 10.06, "c": 26.497}, "sites": [["Cs", "9d", 0.5, 0, 0.5], ["K", "9e", 0.5, 0, 0], ["Sr", "3a", 0, 0, 0], ["I", "6c", 0, 0, 0.2591], ["I", "18h", 0.1565, 0.8435, 0.0701]], "relaxed_in": "r²SCAN+rVV10", "starting_structure": "a calculated one from the Alexandria database"}, "values": {"mean_charges_e": {"Cs": 0.82, "K": 0.83, "Sr": 1.55, "I": -0.81}, "mean_basin_volumes_Å3": {"Cs": 41.1, "K": 23.4, "Sr": 20.7, "I": 60.9}}, "ground_state": {"method": "r²SCAN+rVV10", "program": "our DFT code", "energy_above_hull_meV_per_atom": 33, "magnetic_order": "none"}, "notes_on_the_results": {"notes": ["The basins leave out 9% of the cell, where the density is under 0.001 electrons per bohr³."]}, "run_times": {"this_property": ["Our DFT code, r²SCAN+rVV10 single point with Bader charges (15 atoms, 4×4×4 k-mesh): 20 s on 16 vCPUs (Intel Xeon)."]}}